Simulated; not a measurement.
{"formula": "ScRh2Zn", "space_group": "P4/mmm", "property": "optical response and colour of a metal", "method": {"name": "r²SCAN", "program": "dft", "known_error": "In our tests on 21 metals, its reflectance near 633 nm missed the measured one by 4 percentage points in the median, but by 19 to 28 in copper, TiN and AuAl₂, and in an earlier test by 38 in VN."}, "notes": ["The spectrum is that of independent particles, without local fields or spin–orbit coupling. The free electrons' damping isn't calculated, but taken as 0.1 eV. The transitions between bands are smeared by 0.1 eV, and their lifetimes, which would smooth peaks and dips, are left out.", "A reflectance is a flat surface's at normal incidence, and the colour is that of its mirror reflection in daylight. They and ε are means over polarisations. The film is free-standing and has that mean ε, and the sunlight is AM1.5G. The sphere is far smaller than the wavelength, and a value for a range is a mean over photon energy. The dip is the lowest clear local minimum from 390 to 750 nm, and its place is only rough.", "The lowest plasmon is taken as the first energy at which ε₁ rises through zero with an ε₂ under 2, or under 5 if that zero is sharp. The strongest peak of energy loss can lie far higher. Over 8 eV ε₁ often grazes zero, so the plasmon can be many eV wide, and another zero could have counted. Its energy hasn't been tested against measurement."], "values": {"unscreened_plasma_energy_of_free_electrons_eV": 5.12, "least_unscreened_plasma_energy_over_polarisations_eV": 4.79, "polarisation_of_plasmon_and_onset": "along c", "lowest_plasmon_eV": 12.49, "interband_onset_eV": null, "reflectance_percent": {"450 nm": 42, "550 nm": 50, "633 nm": 53, "650 nm": 54}, "permittivity_at_633_nm": {"ε1": -1.6, "ε2": 18}, "dip_in_reflectance": {"wavelength_nm": 400, "reflectance_percent": 39}, "interband_ε2": {"0.5 eV": 20, "0.75 eV": 50, "1 eV": 24, "1.25 eV": 18, "1.5 eV": 19, "2 eV": 17, "3 eV": 11, "5 eV": 13}, "plasmonic_quality_−ε1/ε2_at_633_nm": 0.09, "colour_CIELAB": {"L*": 76, "a*": 0, "b*": 8, "C*": 8}, "sunlight_absorbed_by_an_opaque_piece_percent": 44, "daylight_through_a_10_nm_film_percent": 29, "width_of_hyperbolic_range_eV": 0.0, "absorption_of_a_small_sphere_in_water_um2_per_um3": {"400 to 700 nm": 17, "700 to 1350 nm": 6.3}, "mean_interband_ε2_from_800_to_2500_nm": 28}, "structure": {"cell": {"a": 3.136, "c": 6.029}, "sites": [["Sc", "1a", 0, 0, 0], ["Rh", "2h", 0.5, 0.5, 0.2648], ["Zn", "1b", 0, 0, 0.5]], "relaxed_in": "r²SCAN", "starting_structure": "a calculated one from the Open Quantum Materials Database"}, "ground_state": {"method": "r²SCAN", "program": "dft", "energy_above_hull_meV_per_atom": 22, "magnetic_order": "none"}, "notes_on_the_results": {"notes": ["The free electrons' plasma energy is 5.12 eV (4.8 across c and 5.7 along c). The plasmon is given for light polarised along c, where the crystal conducts best. That polarisation's ε₁ first rises through zero at 1.45 eV, but with an ε₂ of 15 that is too damped to count as a plasmon. The lowest zero that is sharp, or has little loss, is the plasmon at 12.49 eV.", "Up to 8 eV, the mean ε₂ of the transitions between bands has local peaks of 54 at 0.7 eV, 23 at 1.7 eV and 14 at 4.6 eV. For light polarised along c, the ε₂ of the transitions between bands is already over 1 at 0.3 eV, the lowest energy that is looked at, so no onset is given. A clear window, in which it stays under 1 just above the plasmon, is looked for only where the plasmon lies under 5 eV.", "At 633 nm, by axis, ε is −2.7 + 19i across c and 0.51 + 16i along c. Depending on the polarisation, it reflects 55% across c and 50% along c, a contrast of 6 points by the unrounded values.", "The absorption of a small sphere of it in water has no strong, clear peak between 0.5 and 5 eV, but rises to 42 μm² per μm³ by 5 eV. The sphere's plasmon needs ε₁ near −3.5 and a small ε₂.", "From 4.32 eV to 4.84 eV, ε₁ is negative for one polarisation and positive for another, and that is the widest of several such stretches. But to count as hyperbolic it has to be larger in size than ε₂ in both, and no such range is 0.05 eV wide. Within that stretch it comes nearest at 4.67 eV, where ε is −1.5 + 13i across c and 1.8 + 15i along c.", "The remaining notes are on the crystal's structure and ground state.", "The crystal lies 22 meV per atom above another structure of this formula, one from OQMD in space group P4/mmm too but with its atoms arranged differently."]}, "run_times": {"this_property": ["r²SCAN single point with independent-particle optics (4 atoms, 968 k-points, 484-point k-mesh for the optics, 63 bands, k·p interpolation between the k-points): 38 s on 4 vCPUs (Intel Xeon)."]}}